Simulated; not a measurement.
{"film": "amorphous In–Zn oxide (In:Zn = 1:1)", "defect": "one added H", "method": "Plane-wave PAW DFT in VASP 6.6.1, with the potentials In_d, Ga_d_GW, Zn, O and H, at 450 eV, in a periodic amorphous cell of about 72 metal atoms, made self-consistent at the one k-point (¼, ¼, ¼). Each run begins with a rough one in PBEsol, which in a charged cell gives a BRMIX warning, as it starts from neutral atoms. Every run is a single point at a structure that r²SCAN relaxed in our DFT code, in a cell that a learned potential had quenched. A defect's structure is a minimum from a search about one site. It needn't be the lowest there, nor its charge the stable one. The cell has one defect for about 100 O, and a uniform background cancels any charge. Its O are matched to the perfect film's by the least movement, which also names any vacant site, and a distance from the defect is from the nearest of that site and its H. r²SCAN and LAK are meta-GGAs, and HSE06 is a screened hybrid. A shift is a core electron's binding energy, as XPS sees it, less its element's mean in the perfect cell. An initial-state shift has no hole, and is that of the depth of r²SCAN's 1s level, for the metals too. A shift with the hole comes from the cost in total energy of taking an electron from one atom's O 1s, In 3d, Ga 2p or Zn 2p shell and out of the cell, while the valence electrons relax, without spin, and the atoms and the other core electrons are held. That cost less the 1s level's depth is set against its mean over eight O, or two atoms of that metal, drawn at random from the perfect cell, and the difference is added to the initial-state shift. A defect's cell is aligned with the perfect one on the levels of the half of the atoms that lie furthest from the defect. The atoms described are any hydroxyl's O, the nearest metal to any H on metal and, where electrons are trapped, the nearby metal or pair of metals whose spheres gain most s electrons in r²SCAN. Beside an H, those must also match the metals that hold the electrons in our DFT code. If that leaves no O or no metal, the most changed one is added, which is that within 4 Å whose 1s level the defect moves most, up or down. In, Ga and Zn count as bonded to O within 2.65, 2.35 and 2.5 Å, and to H within 2.45, 2.2 and 2.25, and H to O within 1.3.", "film's_making": "The film is modelled by 7 cubic, periodic and stoichiometric cells of 162 atoms, with no surface and no hydrogen of their own. A learned potential cooled each from a melt, at 10 K/ps from 1,900 to 700 K, at no pressure. 5 more of this film's cells were dropped for beginning to crystallise. r²SCAN relaxed the cells to zero pressure, though a cube keeps a shear stress of about 1 GPa, and aged them: it put a vacancy (neutral, and +2) or a proton at each O, or a hydride beside each metal atom, relaxed, undid that and relaxed again, and kept any form that was over 0.04 eV lower with no O–O or metal–metal bond. A wider search can still find lower ones. A sputtered or ALD film isn't made so, and its structure may differ.", "known_errors": "An initial-state shift can have the wrong sign beside a defect: in our first 450 or so defects, r²SCAN's hole added 0.4 to 1.0 eV at a hydroxyl, and took 0.3 to 1.0 eV from a metal with trapped electrons, 0.2 ± 0.1 from a hydride's metal and 0.1 ± 0.2 from an O beside a vacancy. Beside a charged defect that was alone, with no free carriers, the shifts would be roughly 0.2 eV higher for each positive charge and lower for each negative one, which can be 100% of them, and that isn't added. The few drawn atoms leave the zero of the shifts with a hole unsure by about 0.04 eV, or 8% of a shift of 0.5 eV. In five defects' cells, a cutoff of 600 eV or four k-points moved r²SCAN's shifts by at most 0.01 eV, or 2% of their mean size. Between gases, such shifts were within about 5% of those of PySCF with all electrons, though each metal had only two or three gases. No larger cell was tried, and no second code has repeated a film.", "lab_check": "Against hydroxyls' measured O 1s shifts in eight crystalline hydroxides and oxyhydroxides, r²SCAN's were 14% (0.16 eV) off on average, mostly too small, which passes our bar of 25%. LAK's and HSE06's were 12% off. In amorphous InGaZnO₄, ZnGa₂O₄ and ZnAl₂O₄, seven separations of O 1s from a metal's line, less the same in that metal's own oxide, were 92% (0.23 eV) off in r²SCAN, which misses that bar, though the sources themselves scatter by 0.1 to 0.3 eV. The shifts of metal–metal bonds in GaSe and InSe had the right sign and were 33% too small, but are too few for a test. No shift at a vacancy or a hydride was checked.", "series": "XPS shifts: added H atoms in amorphous In–Zn oxide (In:Zn = 1:1)", "cell": {"name": "cell 5, site 105", "atoms_with_no_defect": "In36 Zn36 O90", "side_Å": 12.79, "film's_density_g/cm³": 6.32}, "charge": "−1", "hydrogen_is": "a hydroxyl", "atoms_within_4_Å_of_the_defect_or_described_below,_by_their_numbers_in_this_cell,_xyz_in_Å": "H 162: 0.00 0.00 0.00; O 105: -0.56 0.80 -0.04; O 129: 0.75 -1.84 0.36; Zn 48: 2.15 -0.70 0.89; Zn 69: -2.47 -0.08 0.35; Zn 54: -0.41 2.16 1.46; Zn 61: -1.29 1.63 -1.83; O 142: 2.78 0.57 -0.66; O 116: 2.46 0.75 2.12; O 106: 0.09 1.18 -3.12; In 9: 1.16 -2.75 -1.52; Zn 58: 2.59 2.08 0.58; O 119: 1.05 3.17 0.44; In 20: -1.76 -0.68 2.80; O 147: -2.98 1.43 -0.80; Zn 45: 0.34 -2.96 1.86; O 78: 1.51 -1.28 -2.94; In 23: 2.24 0.75 -2.66; O 108: -3.06 -1.74 -0.57; O 92: -0.24 1.44 3.29; Zn 62: -2.03 -3.32 -0.87", "about_this_form": ["In r²SCAN this form's highest filled level lies over the conduction edge or within 0.3 eV of it, so in a larger cell the band may take its electrons.", "Its H is bonded as at charge +1, and metals nearby trap the two further electrons. Except in Ga-rich films with no In, such forms nearly always lie over their site's form at +1 in HSE06, even with the Fermi level at the conduction edge."], "atoms": [{"line": "O 1s of atom 105", "is": "a hydroxyl's O", "neighbours_(and_how_many_O_each_metal_has)": "Zn at 2.04 Å (4 O), Zn at 2.11 Å (5 O), Zn at 2.14 Å (4 O); H at 0.974 Å", "from_the_defect_Å": 0.97, "in_the_perfect_film": "Zn at 1.87 Å (4 O), Zn at 1.95 Å (4 O), In at 2.03 Å (5 O)", "moved_from_there_Å": 1.48, "initial-state_shift_in_r²SCAN_eV": 0.4, "of_which_the_change_from_the_perfect_film_eV": 0.71, "shift_with_the_hole_eV": {"r²SCAN": 0.98, "LAK": 1.05, "HSE06": 0.9}}, {"line": "In 3d of atom 20", "is": "a metal with a share of the trapped electrons", "neighbours": "O at 2.07, 2.12 and 2.35 Å; nearest metal Zn at 2.63 Å", "from_the_defect_Å": 3.38, "in_the_perfect_film": "O at 2.03, 2.03, 2.06, 2.31 and 2.54 Å; nearest metal Zn at 3.12 Å", "moved_from_there_Å": 0.3, "s_electrons_gained_in_r²SCAN": 0.18, "initial-state_shift_in_r²SCAN_eV": -0.28, "of_which_the_change_from_the_perfect_film_eV": -0.17, "shift_with_the_hole_eV": {"r²SCAN": -0.96, "LAK": -1.06, "HSE06": -1.12}}], "other_atoms_within_4_Å": {"columns": "the atom (and its neighbours), its distance from the defect in Å, its initial-state shift in r²SCAN, and the change in that from the perfect film, in eV", "rows": ["O 129 (InZn2) 2.02 0.21 0.25", "Zn 48 (4 O) 2.43 0.13 0.10", "Zn 69 (4 O) 2.50 0.16 0.47", "Zn 54 (4 O) 2.64 0.20 0.15", "Zn 61 (5 O, was 4 O) 2.77 -0.19 -0.31", "O 142 (In2Zn2) 2.92 -0.16 -0.07", "O 116 (InZn3) 3.33 -0.41 0.00", "O 106 (In3Zn) 3.34 -0.20 -0.11", "In 9 (6 O) 3.35 -0.05 0.06", "Zn 58 (4 O) 3.37 0.03 -0.03", "O 119 (In2Zn2) 3.37 0.34 -0.06", "O 147 (Zn4) 3.41 -0.28 -0.27", "Zn 45 (4 O, was 3 O) 3.52 0.41 -0.19", "O 78 (In4) 3.54 -0.42 0.02", "In 23 (6 O) 3.56 -0.03 -0.01", "O 108 (In2Zn2) 3.57 -0.09 -0.14", "O 92 (In2Zn, was In3Zn) 3.60 -0.24 0.11", "Zn 62 (4 O) 3.99 0.30 0.12"]}, "initial-state_shifts_in_r²SCAN_of_the_cell's_89_O_other_than_a_hydroxyl's": {"mean_change_from_the_perfect_film_of_the_9_within_4_Å_eV": -0.03, "greatest_eV": {"here": 0.57, "at_the_same_sites_in_the_perfect_film": 0.53}, "number_over_+0.8_eV": {"here": 0, "at_the_same_sites_in_the_perfect_film": 0}}, "rough_addition_to_the_shifts_beside_the_defect_if_it_were_alone,_with_no_background_or_free_carriers,_as_a_point_charge_in_the_film's_calculated_static_permittivity_eV": -0.18, "mean_seconds_for_one_hole_on_16_vCPUs,_with_the_last_two_starting_from_r²SCAN's_orbitals": {"the start in PBEsol": 172, "r²SCAN": 428, "LAK": 350, "HSE06": 1628}, "run_times": ["r²SCAN ground state, with core levels and field gradients, in VASP, 2 runs (162 to 163 atoms): 529 to 1,143 s each on 16 vCPUs (AMD EPYC).", "single points with a core hole in r²SCAN, then LAK, then HSE06, in VASP, 2 runs (163 atoms): 2,378 to 2,782 s each on 16 vCPUs (AMD EPYC, Intel Xeon).", "LAK ground state, with core levels and field gradients, in VASP (163 atoms): 706 s on 16 vCPUs (AMD EPYC).", "HSE06 ground state, with core levels and field gradients, in VASP (163 atoms): 4,150 s on 16 vCPUs (AMD EPYC)."]}